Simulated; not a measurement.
{"formula": "La5SnSe4", "space_group": "I4/m", "property": "relaxed structure and formation energy", "method": {"name": "r²SCAN+rVV10", "program": "our DFT code", "known_error": "On compounds with a large volume per atom in our tests, it missed measured formation enthalpies by 0.06 eV per atom and volumes by 1.7% on average. Its competing phases and elements may have used one too. Put on one zero, their energies agreed within 0.13 meV per atom in nine of ten, but about one magnetic run in fifty ended in another state."}, "notes": ["A learned potential took the relaxation's first steps, and DFT finished it. No distortion of lower symmetry was looked for, except any that an order of spins or orbitals brings, so the crystal may be unstable against one.", "The values with spin–orbit coupling rest on a further run, with no atom moved. All the others leave it out.", "The hull is built from a list of measured and predicted phases of these elements, in the same method. Most of those were relaxed by a learned potential and then loosely by DFT, which in a few left the potential's cell as it was.", "The states at the Fermi level are averaged over about 0.1 eV.", "A label such as La1 counts that element's sites, in the structure's order.", "The formation energy is relative to double hcp La, grey Sn and trigonal Se.", "Our list of phases has no other structure of this formula, so none was compared."], "values": {"formation_energy_eV_per_atom": -2.019, "energy_above_hull_meV_per_atom": 2, "cohesive_energy_eV_per_atom": 5.56, "band_gap_eV": 0.0, "states_at_fermi_level_per_eV_per_atom": 0.47, "unenhanced_sommerfeld_coefficient_mJ_per_K2_per_mol_of_atoms": 1.11, "density_g_per_cm3": 6.32, "volume_Å3_per_atom": 29.64, "magnetic_order": "none", "formation_energy_with_spin_orbit_eV_per_atom": -2.02, "band_gap_with_spin_orbit_eV": 0.0, "states_at_fermi_level_with_spin_orbit_per_eV_per_atom": 0.47, "dimensions_of_bonding": 3, "is_polar": false, "nearest_neighbours_Å": {"La–Se": 3.07, "La–Sn": 3.09}, "neighbours": {"La1": "2 Sn at 3.09 Å and 4 Se at 3.11 Å", "La2": "5 Se (2 at 3.07, 1 at 3.08 and 2 at 3.09 Å) and 1 Sn at 3.15 Å", "Sn": "6 La (2 at 3.09 and 4 at 3.15 Å) [octahedron]", "Se": "6 La at 3.07 to 3.11 Å"}, "lowest_mixture_of_other_formulas": [{"formula": "La4SnSe3", "space_group": "I4/mmm", "share_of_atoms": 0.8, "formation_energy_eV_per_atom": -1.958, "structure_is_from": "Alexandria"}, {"formula": "LaSe", "space_group": "Fm-3m", "share_of_atoms": 0.2, "formation_energy_eV_per_atom": -2.274, "structure_is_from": "the Materials Project"}], "energy_above_that_mixture_meV_per_atom": 2}, "structure": {"cell": {"a": 9.788, "c": 6.189}, "sites": [["La", "2a", 0, 0, 0], ["La", "8h", 0.195, 0.3982, 0], ["Sn", "2b", 0, 0, 0.5], ["Se", "8h", 0.1029, 0.6995, 0]], "relaxed_in": "r²SCAN+rVV10", "before_relaxation": {"source": "a calculated one from the Alexandria database", "space_group": "I4/m", "cell": {"a": 9.818, "c": 6.208}, "sites": [["La", "2a", 0, 0, 0], ["La", "8h", 0.1937, 0.3982, 0], ["Sn", "2b", 0, 0, 0.5], ["Se", "8h", 0.1033, 0.7, 0]]}}, "repeats": [{"of": "relaxation and ground state", "report": ["VASP relaxed La₅SnSe₄ again in r²SCAN+rVV10, from our DFT code's structure but with its own starting spins, with VASP's own PAW files and energies of the elements. Our DFT code's values are in brackets.", "It has space group I4/m, with a = 9.796 Å (9.788 Å), c = 6.190 Å (6.189 Å), and no atom shifted by more than 0.005 Å within the cell.", "Formation energy: −2.018 eV per atom (−2.019).", "Volume: 29.70 Å³ per atom (29.64).", "Gap: 0.00 eV (0.00)."], "run_times": {"this_calculation": ["The learned potential PET-OMat, finite-difference Hessian to precondition DFT's relaxation (10 atoms): 12 s on 4 vCPUs (Intel Xeon)."]}}], "notes_on_the_results": {"notes": ["Through its 4 Se, La1 shares edges with 4 La, and corners with 12 La (La–Se–La 91 to 178°). Through its 5 Se, La2 shares edges with 8 La, and corners with 9 La (La–Se–La 91 to 178°). That count leaves out Sn.", "The relaxed crystal is itself among the listed phases, one from Alexandria.", "No lower state came from starting with parallel spins."]}, "run_times": {"relaxation_and_ground_state": ["The learned potential PET-MAD, first guess at the structure, which DFT may not use (10 atoms): 9 s on 4 vCPUs (AMD EPYC).", "Our DFT code, r²SCAN+rVV10 single point, 2 runs (10 atoms): 12 s (108 k-points, light settings) and 21 s (32 k-points, spin-polarised) on 4 vCPUs (AMD EPYC).", "Our DFT code, r²SCAN+rVV10 single point, 3 runs (10 atoms): from 9 s (108 k-points, spin-polarised, light settings) to 14 s (320 k-points) on 16 vCPUs, summing to 35 s.", "Our DFT code, r²SCAN+rVV10 relaxation (10 atoms, 160 k-points, 4 steps): 12 s on 16 vCPUs (AMD EPYC).", "Our DFT code, r²SCAN+rVV10 single point with band energies (10 atoms, 160 k-points, bands at 112 k-points): 16 s on 16 vCPUs (AMD EPYC).", "Our DFT code, r²SCAN+rVV10 single point with density of states (10 atoms, 81 k-points, 648-point k-mesh for the density of states): 14 s on 16 vCPUs (AMD EPYC).", "Our DFT code, r²SCAN+rVV10+SOC single point with density of states (10 atoms, 81 k-points, 648-point k-mesh for the density of states): 38 s on 16 vCPUs (AMD EPYC).", "Together these used 33 vCPU-minutes."]}}